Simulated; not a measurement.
{"material": "amorphous SiO₂/largely crystalline HfO₂ with an oxide layer of 50% Ga and 50% Nb", "family": "dipole layers between amorphous silica and largely crystalline hafnia", "design": {"dopant": "Ga", "codopant": "Nb", "share": 50}, "added_cations_1e14_per_cm2": {"Ga": 3.63, "Nb": 3.63}, "method": "Learned potentials made this structure. NEP89 quenched the two films, and PET-MAD relaxed them, and then, with every mass set to 25 u, melted the middle of the stack at 5000 K, held it at 3200 K for 4.5 ps, cooled it to 1400 K in 9 ps and then to 100 K, and relaxed it. r²SCAN at 500 eV (PAW, Γ point, dipole correction) then relaxed it for up to 12 steps, towards 0.12 eV/Å. Atoms tagged 0 stayed where the potentials put them, and those tagged 2 moved as one body. The undoped stacks' and crystalline oxides' values were calculated beforehand in the DFT code, with the same PAW files. A threshold shift is the vacuum step of a blank, which is the same stack with a layer of HfO₂, less this stack's.", "check_against_measurements": "This method missed its check: for six elements, differences between mean shifts were 0.32 V off, where 0.25 was allowed and predicting no change gives 0.44. That supports a large change's direction, and not its size. The other quantities are unchecked. No measured shift was compared for Ga. No measured shift was compared for Nb.", "limits": "There is no silicon channel, gate metal or fixed charge, and the layer was put at the interface by hand. The potentials have no explicit long-range electrostatics. PET-MAD's energies favour large dipoles more than r²SCAN's do, so it probably exaggerates differences between layers. The slab's free faces can set its gap. The melt's height is fixed by an assumed volume for each oxide, which the added thickness mostly repeats.", "note": "This is one small glass. Its step scatters from glass to glass by 0.6 to 1.2 V, depending on the layer, so only the mean of many is a prediction. A state's shares are as the DFT code divides it among the atoms, and another division would give other shares.", "zero_of_the_shifts": "The blank only adds HfO₂ to HfO₂, which should shift nothing, yet its vacuum step lies 0.26 ± 0.05 V from that of the stack with no layer, for an unknown cause. So the zero of these shifts is unsure by about that much, and those from the blank were mostly more negative than the measured ones. This layer's mean shift is negative from the blank and positive from the stack with no layer, so the calculation doesn't show which way it moves a threshold.", "threshold_shift_of_all_cells_V": {"mean": -0.053, "standard_error": 0.07, "cells": 127, "mean_from_the_stack_with_no_layer": 0.209}, "r2SCAN": {"vacuum_step_hafnia_less_silica_eV": -0.811, "slab_gap_eV": 3.29, "highest_filled_state_shares": {"O": 0.93, "Si": 0.0, "Hf": 0.06, "Nb": 0.0, "Ga": 0.0}, "lowest_empty_state_shares": {"O": 0.32, "Si": 0.0, "Hf": 0.06, "Nb": 0.61, "Ga": 0.01}, "threshold_shift_V": -0.165, "largest_force_left_eV_per_angstrom": 0.11, "dopants": {"Ga": {"effective_coordination_number": 4.15, "oxygen_bond_angstrom": 1.848, "share_of_its_oxygens_on_Si": 0.25, "share_of_its_oxygens_on_Hf": 0.69}, "Nb": {"effective_coordination_number": 4.51, "oxygen_bond_angstrom": 1.909, "share_of_its_oxygens_on_Si": 0.18, "share_of_its_oxygens_on_Hf": 0.59}}, "Si_O_Si_bridges": 44, "oxygens_on_one_Si": 9, "O_O_bonds": 0}, "structure_from_the_learned_potentials": {"cell_angstrom": [10.5, 10.5, 29.0], "elements": "O O O O O O Si O Si Si Si O O O O O Si Si Si O O O O O O Si Si Si O O O Si O O O O Si O O O O Si O O O O Si Si O O Si Si O O Si O O O O O Si Si Si Si O O O Si O O O Si O O Hf O O Hf O Hf O O O Hf O Hf O O O O Hf O Hf Hf Hf Hf O O O O O O Hf O O O Hf O Hf O O O O Hf O O Hf Hf O O O Hf O O Hf O Hf O O O Hf Hf O O O Hf Hf O O O O Hf O O O O O O O O O Nb O O O Ga Nb Ga O Ga O O Nb Nb O Ga O O", "tags": "101110011011010001010010011000100001011110010000100011110011111001010101211122122221221112212111211211222111121122221212211221122111221221112221111111111111111111111111", "positions_angstrom": [[7.804, 2.63, 9.66], [5.072, 6.774, 6.352], [5.522, 6.046, 9.849], [7.938, 4.339, 11.567], [4.345, 10.007, 12.269], [7.881, 7.636, 6.014], [1.552, 8.604, 6.357], [5.907, 8.544, 10.526], [4.087, 5.316, 9.688], [4.148, 9.952, 6.189], [8.207, 0.044, 11.669], [3.035, 6.025, 10.788], [2.979, 3.093, 6.259], [3.526, 2.157, 12.317], [3.766, 5.393, 8.081], [9.77, 1.144, 8.446], [4.413, 2.364, 6.49], [4.517, 8.66, 11.317], [8.202, 1.289, 8.85], [4.112, 3.817, 10.265], [1.189, 4.68, 7.841], [5.832, 3.13, 6.182], [1.771, 0.205, 12.017], [2.469, 7.542, 7.221], [9.342, 5.638, 5.293], [2.084, 7.349, 10.57], [3.291, 0.685, 11.742], [9.357, 4.074, 5.74], [6.7, 7.83, 8.206], [0.802, 9.751, 7.22], [1.105, 6.855, 9.439], [0.252, 5.694, 8.702], [4.373, 0.968, 5.642], [9.897, 6.681, 7.701], [2.63, 5.498, 5.758], [7.943, 6.779, 10.41], [3.447, 0.871, 8.643], [8.279, 1.634, 12.052], [0.658, 9.847, 9.792], [5.966, 2.628, 11.636], [9.759, 5.988, 12.269], [7.42, 2.819, 6.462], [1.883, 1.278, 8.46], [2.909, 10.294, 17.811], [0.444, 3.66, 5.652], [4.423, 2.023, 8.079], [1.805, 4.212, 6.384], [0.62, 0.262, 8.46], [7.201, 9.728, 12.681], [3.784, 10.035, 7.782], [9.432, 7.019, 6.161], [6.34, 7.835, 6.628], [4.643, 7.607, 12.588], [9.82, 4.993, 9.81], [6.561, 7.284, 9.719], [4.563, 4.559, 12.8], [8.34, 2.939, 5.054], [7.462, 1.465, 7.395], [1.864, 5.966, 13.443], [3.731, 0.671, 10.193], [4.528, 3.337, 11.785], [8.854, 5.548, 11.01], [3.758, 2.955, 16.744], [3.541, 6.37, 6.807], [8.438, 3.956, 7.138], [7.913, 0.09, 9.999], [2.795, 9.296, 5.484], [7.511, 2.822, 11.248], [5.598, 9.187, 6.064], [3.282, 8.445, 10.301], [0.24, 7.899, 5.618], [0.674, 9.669, 11.394], [7.786, 3.135, 21.928], [10.28, 3.809, 14.25], [0.487, 6.749, 19.756], [9.376, 6.668, 18.433], [7.786, 10.136, 21.928], [3.947, 1.381, 22.425], [0.911, 4.948, 20.411], [1.282, 6.63, 23.52], [7.83, 1.383, 23.885], [10.314, 6.632, 22.126], [10.313, 3.132, 22.128], [4.968, 3.122, 19.548], [2.577, 4.881, 23.896], [1.282, 3.13, 23.521], [0.958, 5.284, 15.922], [4.675, 6.788, 17.494], [9.514, 8.345, 20.384], [7.829, 4.883, 23.883], [6.537, 3.13, 23.515], [3.964, 1.426, 20.351], [9.2, 4.881, 22.413], [1.828, 3.341, 19.857], [2.706, 10.454, 19.794], [6.427, 10.083, 19.843], [0.136, 1.381, 23.941], [0.172, 7.995, 16.663], [3.174, 2.892, 18.326], [5.39, 1.38, 23.946], [2.726, 8.222, 16.542], [6.511, 1.766, 19.978], [1.283, 10.13, 23.521], [0.135, 4.882, 23.942], [2.536, 6.634, 21.939], [6.739, 8.131, 19.762], [2.626, 6.193, 16.644], [8.872, 4.925, 20.307], [8.722, 0.544, 16.929], [10.312, 10.13, 22.129], [1.212, 1.257, 19.982], [2.164, 2.804, 16.04], [5.06, 10.131, 22.133], [6.536, 6.63, 23.514], [2.577, 1.384, 23.897], [5.389, 8.38, 23.946], [7.575, 6.352, 19.494], [9.2, 1.381, 22.413], [9.23, 1.504, 20.378], [2.535, 3.135, 21.938], [7.787, 6.634, 21.928], [4.354, 8.773, 17.705], [1.895, 6.396, 18.428], [2.577, 8.383, 23.895], [3.949, 8.38, 22.423], [1.294, 8.88, 19.45], [8.101, 3.071, 19.785], [5.389, 4.88, 23.946], [7.829, 8.382, 23.882], [7.106, 1.284, 15.806], [10.045, 10.228, 19.748], [5.946, 8.695, 13.884], [0.135, 8.379, 23.943], [5.06, 3.13, 22.133], [4.155, 6.578, 14.969], [6.537, 10.129, 23.515], [9.2, 8.38, 22.412], [9.957, 1.738, 15.918], [4.227, 1.766, 15.715], [4.293, 9.055, 19.778], [5.061, 6.63, 22.131], [3.947, 4.88, 22.424], [2.535, 10.137, 21.939], [8.266, 2.617, 17.804], [9.69, 9.909, 11.949], [8.283, 9.174, 16.18], [3.973, 4.575, 16.39], [7.21, 6.536, 17.331], [1.196, 8.137, 11.691], [10.496, 10.418, 17.773], [6.682, 4.432, 15.596], [8.928, 7.451, 16.549], [5.138, 9.427, 15.51], [5.695, 10.304, 17.923], [0.491, 3.422, 18.138], [6.936, 2.971, 16.594], [0.103, 5.537, 13.969], [1.367, 9.182, 17.43], [6.661, 7.129, 14.768], [3.675, 6.027, 13.281], [8.185, 10.305, 18.82], [3.696, 4.453, 20.301], [5.744, 5.974, 16.026], [0.467, 3.282, 16.308], [6.523, 4.536, 19.452], [5.455, 0.598, 16.213], [9.244, 6.488, 14.984], [5.378, 2.85, 17.563]]}, "structure_after_r2SCAN": {"cell_angstrom": [10.5, 10.5, 29.0], "elements": "O O O O O O Si O Si Si Si O O O O O Si Si Si O O O O O O Si Si Si O O O Si O O O O Si O O O O Si O O O O Si Si O O Si Si O O Si O O O O O Si Si Si Si O O O Si O O O Si O O Hf O O Hf O Hf O O O Hf O Hf O O O O Hf O Hf Hf Hf Hf O O O O O O Hf O O O Hf O Hf O O O O Hf O O Hf Hf O O O Hf O O Hf O Hf O O O Hf Hf O O O Hf Hf O O O O Hf O O O O O O O O O Nb O O O Ga Nb Ga O Ga O O Nb Nb O Ga O O", "tags": "101110011011010001010010011000100001011110010000100011110011111001010101211122122221221112212111211211222111121122221212211221122111221221112221111111111111111111111111", "positions_angstrom": [[7.827, 2.648, 9.65], [5.072, 6.774, 6.352], [5.548, 6.095, 9.845], [8.025, 4.371, 11.595], [4.324, 9.985, 12.247], [7.881, 7.636, 6.014], [1.552, 8.604, 6.357], [5.95, 8.679, 10.382], [4.133, 5.328, 9.682], [4.148, 9.952, 6.189], [8.255, 0.082, 11.638], [3.053, 6.013, 10.726], [2.979, 3.093, 6.259], [3.597, 2.176, 12.302], [3.766, 5.393, 8.081], [9.77, 1.144, 8.446], [4.413, 2.364, 6.49], [4.574, 8.708, 11.199], [8.202, 1.289, 8.85], [4.22, 3.835, 10.279], [1.189, 4.68, 7.841], [5.832, 3.13, 6.182], [1.782, 0.262, 11.995], [2.469, 7.542, 7.221], [9.342, 5.638, 5.293], [2.119, 7.349, 10.558], [3.315, 0.708, 11.738], [9.357, 4.074, 5.74], [6.7, 7.83, 8.206], [0.802, 9.751, 7.22], [1.09, 6.853, 9.459], [0.252, 5.694, 8.702], [4.373, 0.968, 5.642], [9.897, 6.681, 7.701], [2.63, 5.498, 5.758], [7.962, 6.815, 10.444], [3.447, 0.871, 8.643], [8.401, 1.67, 12.011], [0.676, 9.852, 9.783], [6.057, 2.63, 11.664], [9.94, 6.06, 12.166], [7.42, 2.819, 6.462], [1.883, 1.278, 8.46], [3.53, 10.778, 17.619], [0.444, 3.66, 5.652], [4.423, 2.023, 8.079], [1.805, 4.212, 6.384], [0.62, 0.262, 8.46], [7.185, 9.819, 12.594], [3.784, 10.035, 7.782], [9.432, 7.019, 6.161], [6.34, 7.835, 6.628], [4.862, 7.598, 12.354], [9.798, 4.982, 9.772], [6.593, 7.325, 9.727], [4.692, 4.572, 12.824], [8.34, 2.939, 5.054], [7.462, 1.465, 7.395], [2.232, 6.297, 13.314], [3.754, 0.666, 10.186], [4.626, 3.354, 11.802], [8.918, 5.588, 11.012], [4.367, 3.465, 16.541], [3.541, 6.37, 6.807], [8.438, 3.956, 7.138], [7.936, 0.101, 9.982], [2.795, 9.296, 5.484], [7.594, 2.858, 11.249], [5.598, 9.187, 6.064], [3.31, 8.439, 10.233], [0.24, 7.899, 5.618], [0.704, 9.694, 11.385], [8.404, 3.694, 21.722], [10.637, 4.213, 14.265], [1.078, 7.269, 19.622], [9.964, 7.22, 18.273], [8.404, 10.695, 21.723], [4.566, 1.94, 22.22], [1.53, 5.476, 20.286], [1.9, 7.189, 23.315], [8.448, 1.942, 23.68], [10.932, 7.191, 21.921], [10.931, 3.691, 21.923], [5.592, 3.674, 19.343], [3.195, 5.44, 23.691], [1.9, 3.689, 23.315], [1.467, 5.733, 15.775], [5.232, 7.23, 17.347], [10.12, 8.892, 20.189], [8.447, 5.441, 23.678], [7.155, 3.688, 23.31], [4.608, 1.953, 20.139], [9.818, 5.44, 22.207], [2.446, 3.899, 19.67], [3.329, 10.999, 19.597], [7.037, 10.646, 19.666], [0.754, 1.94, 23.736], [0.778, 8.473, 16.478], [3.796, 3.436, 18.125], [6.008, 1.939, 23.741], [3.309, 8.664, 16.426], [7.143, 2.326, 19.758], [1.901, 10.688, 23.316], [0.754, 5.441, 23.737], [3.154, 7.193, 21.734], [7.339, 8.686, 19.539], [3.141, 6.669, 16.502], [9.513, 5.482, 20.102], [9.328, 1.041, 16.771], [10.93, 10.689, 21.924], [1.836, 1.787, 19.804], [2.771, 3.309, 15.852], [5.678, 10.689, 21.928], [7.154, 7.188, 23.309], [3.195, 1.943, 23.692], [6.007, 8.938, 23.74], [8.171, 6.89, 19.338], [9.818, 1.94, 22.208], [9.859, 2.072, 20.175], [3.153, 3.694, 21.732], [8.405, 7.193, 21.722], [4.952, 9.231, 17.59], [2.457, 6.822, 18.277], [3.195, 8.942, 23.689], [4.567, 8.939, 22.218], [1.916, 9.385, 19.271], [8.741, 3.617, 19.566], [6.008, 5.439, 23.74], [8.447, 8.941, 23.677], [7.691, 1.719, 15.632], [10.666, 10.772, 19.577], [5.96, 8.801, 13.829], [0.753, 8.938, 23.737], [5.679, 3.689, 21.928], [4.73, 7.099, 14.74], [7.155, 10.688, 23.31], [9.818, 8.939, 22.207], [10.626, 2.138, 15.759], [4.864, 2.259, 15.547], [4.865, 9.554, 19.651], [5.679, 7.188, 21.926], [4.566, 5.439, 22.219], [3.153, 10.696, 21.733], [8.883, 3.128, 17.577], [9.716, 9.907, 11.939], [8.868, 9.653, 16.11], [4.531, 5.086, 16.104], [7.802, 6.96, 17.187], [1.254, 8.18, 11.673], [11.104, 10.9, 17.61], [7.29, 4.904, 15.384], [9.524, 7.956, 16.415], [5.57, 9.832, 15.45], [6.283, 10.798, 17.76], [1.076, 3.901, 18.004], [7.544, 3.423, 16.357], [0.462, 5.91, 13.83], [1.965, 9.679, 17.257], [7.18, 7.593, 14.707], [4.033, 6.158, 13.263], [8.802, 10.869, 18.676], [4.317, 5.0, 20.092], [6.332, 6.394, 15.932], [1.057, 3.726, 16.169], [7.143, 5.072, 19.302], [6.038, 1.02, 16.022], [9.766, 7.016, 14.805], [5.996, 3.469, 17.347]]}, "run_times": ["melt and quench of 2 cells with the learned potential PET-MAD, 64 runs (168 atoms): 3,096 to 5,842 s each on 4 vCPUs (AMD EPYC, Intel Xeon).", "r²SCAN relaxation, 127 runs (168 atoms): 116 to 860 s each on 16 vCPUs (AMD EPYC, Intel Xeon).", "HSE06 single point, 4 runs (168 atoms): 423 to 811 s each on 16 vCPUs (AMD EPYC, Intel Xeon)."]}